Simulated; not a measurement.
{"step": "NH* → H* + N*", "face": "NiSi₂(111)", "about": "Part of a network of reactions for the thermal atomic layer deposition of NiSi2 on itself. The slab was cut from the crystal at rev-vdW-DF2's lattice (a = 5.437 Å), and is 10.9 Å thick, with its lowest 50% of atoms held and Si outermost. In rev-vdW-DF2 it had the lowest surface energy of 18 endings of 9 low-index faces that aren't polar, each in its smallest cell, at chemical potentials midway between those of the film's equilibria with its two neighbouring solids. In rev-vdW-DF2's tests of this slab with Cl, CO and an adatom, a finer k-mesh than the energies' moved an energy of adsorption by up to 0.02 eV (2.5%), a wider cell (where the site was the same) by 0.009 eV (1.1%), and more held layers by 0.01 eV (1.2%), where the percentages are of those energies' mean size.", "method": "Plane-wave PAW DFT in our DFT code. rev-vdW-DF2 made the structures and vibrations, from starts that learned potentials proposed, and r²SCAN+rVV10, optB88-vdW and RPBE are single points on those structures. optB88-vdW is close kin to rev-vdW-DF2, so their agreement shows little, and RPBE has no dispersion, so it binds large fragments too weakly. A star marks what is adsorbed. Each fragment is alone in its cell on a clean face, where a film that grows is crowded and rough. Energies are electronic, with no zero-point energy unless they say so. The slab is Ni36Si72, with its lowest 54 atoms held, in a cell of 1.15 nm² by 25 Å, with a dipole correction. Its k-mesh is 2×2 shifted for structures and 3×3 shifted for energies, which are extrapolated from a Gaussian smearing of 0.2 eV. Each energy had a search for lower electronic states. rev-vdW-DF2's also tested for a magnet, and the other methods have spin only where it found one. Wavenumbers are with the slab held still, so by the reduced mass the stretch of a bond to one of its atoms is too low, by up to about half where that atom is much the lighter. Reactants and products are each at their lowest found, and apart, from runs that aren't among those timed here. Atoms count as bonded within 1.22 times the sum of their covalent radii plus 0.1 Å, and hollows of different stacking aren't told apart.", "search": "The learned potential PET-MAD began 18 scans and 40 guesses with the bonds half made, and refined the lowest, which it also tried at 24 other places. Another learned potential climbed from 32 copies of the lowest tops. DFT tried 1 of the lowest paths, and a lower one may exist. Moves between sites and conformers are taken to be faster than the step. One calculator jumped between all these structures, which is the likely cause of any warning on its trajectory's energy.", "known_errors": ["Against 15 barriers of small molecules on Ru, Rh, Ir and NiAl, derived from measurements (three are those of functionals that match molecular beams, one of them RPBE), the mean absolute error was 0.41 eV (46% of the mean size) in rev-vdW-DF2, 0.50 (55%) in r²SCAN+rVV10, 0.35 (39%) in optB88-vdW and 0.16 (18%) in RPBE. On average rev-vdW-DF2 put the 7 from the gas 0.56 eV (77%) too low, the 5 splittings on the surface 0.29 eV (31%) too low and the 3 recombinations 0.28 eV (22%) too high. In rev-vdW-DF2, 29 differences between them of over 0.2 eV (0.87 on average) were 58% off, and 86% had the right sign. So rev-vdW-DF2 missed our pass mark (0.2 eV and 25%, with differences under 50% off and 85% right in sign). RPBE met it. Trends between faces are barely tested. No measured case had a halogen, a precursor or a large ligand, or was on Mo or a silicide.", "A random 162 steps were searched again on PET-MAD alone, about three times as hard and from another seed. In rev-vdW-DF2 its top was over 0.1 eV lower (about 14% of a typical barrier) in 24, and that much higher in 11. Only 10 of the lower ones were converged saddles that lead to the products, and those were at most 0.5 eV lower.", "As a test of the program alone, VASP made r²SCAN+rVV10 single points on the same structures for 1099 steps of smaller fragments without spin. Its barriers differed from our DFT code's by a mean 0.004 eV (0.6% of their mean size), and by at most 0.03."], "outcome": "The top is a saddle that was converged on DFT's forces, with a negative curvature along its mode. DFT relaxations from its two sides gave the structures before and after it. Those could stop at 0.05 eV/Å, so either may be a shelf and no true minimum.", "top_above_the_reactants_eV": {"rev-vdW-DF2": 1.23, "r²SCAN+rVV10": 1.31, "optB88-vdW": 1.23, "RPBE": 1.22, "range": "0.09 eV, 7% of their mean size (0.08 eV without RPBE)"}, "reaction_energy_eV": {"rev-vdW-DF2": 0.71, "r²SCAN+rVV10": 0.76, "optB88-vdW": 0.61, "RPBE": 0.66, "range": "0.15 eV, 22% of their mean size (0.15 eV without RPBE)", "signs": "agree"}, "rates": {"about": "By transition-state theory, at kT/h over the highest in free energy of the top and the two sides, with no tunnelling, diffusion or count of equivalent paths. Where two fragments meet, a constant is per site, and is to be multiplied by both coverages. The adsorbate's atoms vibrate harmonically on a rigid slab, with imaginary modes and those under 50 cm⁻¹ raised to that, which understates the entropy of what is loosely bound.", "°C": [200, 300, 400], "forward": {"rev-vdW-DF2_zero_point_change_to_the_top_eV": -0.17, "rev-vdW-DF2_prefactor_over_the_top_at_300_°C_per_s": "8.2e+12", "log10_rate_constant_per_s": {"rev-vdW-DF2": [1.6, 3.6, 5.0], "r²SCAN+rVV10": [0.7, 2.9, 4.4], "optB88-vdW": [1.6, 3.6, 5.1], "RPBE": [1.7, 3.7, 5.1], "range": [1.0, 0.8, 0.7], "range_without_RPBE": [0.9, 0.7, 0.7]}}, "backward": {"rev-vdW-DF2_zero_point_change_to_the_top_eV": -0.07, "rev-vdW-DF2_prefactor_over_the_top_at_300_°C_per_s": "7.3e+12", "log10_rate_constant_per_s": {"rev-vdW-DF2": [8.0, 8.9, 9.5], "r²SCAN+rVV10": [7.7, 8.6, 9.3], "optB88-vdW": [7.0, 8.0, 8.8], "RPBE": [7.6, 8.5, 9.2], "range": [1.0, 0.9, 0.7], "range_without_RPBE": [1.0, 0.9, 0.7]}}}, "in_rev-vdW-DF2": {"apart": {"NH*": "N to 1 Ni and 2 Si", "H*": "H to 1 Si", "N*": "N to 1 Ni and 2 Si"}, "along_the_path": {"before": {"eV_against_the_top_on_the_structures_mesh": -1.25, "parting_N1–H2_Å": 1.03, "bonded": "N to 1 Ni and 2 Si"}, "top": {"eV_against_the_top_on_the_structures_mesh": 0.0, "parting_N1–H2_Å": 1.56, "bonded": "N to 1 Ni and 2 Si; H to 1 Si"}, "after": {"eV_against_the_top_on_the_structures_mesh": -0.61, "parting_N1–H2_Å": 2.88, "bonded": "N to 1 Ni and 2 Si; H to 1 Si"}}, "at_the_top": {"bonds_to_the_slab_Å": {"N1–Si(s)": [1.84, 1.84], "N1–Ni(s)": [2.06], "H2–Si(s)": [1.68]}, "bader_charge_e": -1.78, "bader_charges_e": {"N1": -1.66, "H2": -0.13}, "work_function_eV": {"clean": 4.74, "with_it": 4.84}, "d_band_centre_of_the_bonded_atoms_when_clean_eV": -2.67, "largest_move_of_a_slab_atom_Å": 0.41, "wavenumbers_cm-1": "1235i 352 472 485 841 1221", "structure_Å": "N1 0.00 0.00 0.93; H2 -1.34 -0.78 1.18; Ni(s) -0.47 -0.27 -1.06; Si(s) 1.31 -1.08 0.22; Si(s) -0.28 1.68 0.23; Si(s) -2.37 -1.37 -0.01"}}, "run_times": ["a search for a fragment's poses with the learned potential PET-MAD (110 atoms): 158 s on 16 vCPUs (AMD EPYC).", "a search for a step's saddles with the learned potential PET-MAD (110 atoms): 487 s on 16 vCPUs (AMD EPYC).", "rev-vdW-DF2 search for a saddle and its ends in our DFT code, with the learned potential PET-MAD choosing the steps (110 atoms): 382 s on 16 vCPUs (AMD EPYC).", "rev-vdW-DF2 relaxation of a slab in our DFT code (108 atoms): 33 s on 16 vCPUs (AMD EPYC).", "rev-vdW-DF2 single point on a slab in our DFT code, with a search for lower electronic states, 3 runs (108 to 110 atoms): 17 to 835 s each on 16 vCPUs (AMD EPYC, Intel Xeon).", "r²SCAN+rVV10 single point on a slab in our DFT code, with a search for lower electronic states, 2 runs (108 to 110 atoms): 141 to 280 s each on 16 vCPUs (AMD EPYC, Intel Xeon).", "optB88-vdW single point on a slab in our DFT code, with a search for lower electronic states, 2 runs (108 to 110 atoms): 29 to 48 s each on 16 vCPUs (AMD EPYC).", "RPBE single point on a slab in our DFT code, with a search for lower electronic states, 2 runs (108 to 110 atoms): 36 to 72 s each on 16 vCPUs (AMD EPYC, Intel Xeon).", "searches for saddles and their ends with a learned potential, and not DFT (110 atoms): 13 s on one shared H100.", "rev-vdW-DF2 force constants of an adsorbate by finite differences in our DFT code (110 atoms): 217 s on 16 vCPUs (AMD EPYC)."]}